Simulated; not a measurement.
{"formula": "Y3Sc7Ir4", "space_group": "C2/m", "property": "relaxed structure and formation energy", "method": {"name": "r²SCAN", "program": "dft", "known_error": "On alloys and other crystals with few anions or none in our tests, it missed measured formation enthalpies by 0.05 eV per atom and volumes by 1.5% on average. Its competing phases and elements may have used any of our builds. Put on one zero, their energies agreed within 0.13 meV per atom in nine of ten, but about one magnetic run in fifty ended in another state."}, "notes": ["A learned potential took the relaxation's first steps, and DFT finished it. No distortion of lower symmetry was looked for, except any that an order of spins or orbitals brings, so the crystal may be unstable against one.", "The values with spin–orbit coupling rest on a further run, with no atom moved and the spins started along c. All the others leave it out.", "The hull is built from a list of measured and predicted phases of these elements, in the same method. Most of those were relaxed by a learned potential and then loosely by DFT, which in a few left the potential's cell as it was.", "In our tests the cohesive energies of 22 transition metals missed by 0.4 eV per atom on average, and a compound carries its elements' errors in proportion.", "The states at the Fermi level are averaged over about 0.1 eV.", "A label such as Y1 counts that element's sites, in the structure's order.", "The formation energy is relative to hcp Y (ferromagnetic in r²SCAN, unlike the real metal; the moments lower that metal by about 40 meV per Y atom), hcp Sc (ferromagnetic in r²SCAN, unlike the real metal; the moments lower that metal by about 40 meV per Sc atom) and fcc Ir.", "Our list of phases has no other structure of this formula, so none was compared.", "r²SCAN can give a metal moments that are too large, or that the real one lacks, and can choose the wrong order."], "structure": {"cell": {"a": 16.515, "b": 4.341, "c": 10.682, "beta": 125.67}, "sites": [["Y", "2a", 0, 0, 0], ["Y", "4i", 0.3047, 0, 0.2979], ["Sc", "2c", 0, 0, 0.5], ["Sc", "4i", 0.1655, 0, 0.4175], ["Sc", "4i", 0.3093, 0, 0.9728], ["Sc", "4i", 0.4913, 0, 0.7183], ["Ir", "4i", 0.104, 0, 0.8399], ["Ir", "4i", 0.32, 0, 0.717]], "relaxed_in": "r²SCAN", "before_relaxation": {"source": "a calculated one from the Alexandria database", "space_group": "C2/m", "cell": {"a": 16.383, "b": 4.445, "c": 10.635, "beta": 126.54}, "sites": [["Y", "2a", 0, 0, 0], ["Y", "4i", 0.3056, 0, 0.2983], ["Sc", "2c", 0, 0, 0.5], ["Sc", "4i", 0.1658, 0, 0.4172], ["Sc", "4i", 0.3081, 0, 0.9719], ["Sc", "4i", 0.4895, 0, 0.7132], ["Ir", "4i", 0.1025, 0, 0.8388], ["Ir", "4i", 0.3211, 0, 0.7196]]}}, "values": {"formation_energy_eV_per_atom": -0.651, "energy_above_hull_meV_per_atom": 107, "cohesive_energy_eV_per_atom": 5.58, "band_gap_eV": 0.0, "states_at_fermi_level_per_eV_per_atom": 1.14, "unenhanced_sommerfeld_coefficient_mJ_per_K2_per_mol_of_atoms": 2.68, "density_g_per_cm3": 7.21, "volume_Å3_per_atom": 22.22, "magnetic_order": "antiferromagnetic", "kind_of_order_is_decided_in_this_method": true, "net_moment_μB_per_formula_unit": 0.0, "formation_energy_with_spin_orbit_eV_per_atom": -0.649, "band_gap_with_spin_orbit_eV": 0.0, "states_at_fermi_level_with_spin_orbit_per_eV_per_atom": 1.05, "dimensions_of_bonding": 3, "is_polar": false, "nearest_neighbours_Å": {"Sc–Ir": 2.65, "Y–Ir": 2.93}, "neighbours": {"Y1": "6 Ir (2 at 3.05 and 4 at 3.49 Å, the nearest two 180° apart) and 10 Sc (2 at 3.63, 4 at 3.64 and 4 at 3.69 Å)", "Y2": "4 Ir (2 at 2.93 and 2 at 3.43 Å) and 10 Sc at 3.20 to 3.68 Å", "Sc1": "2 Ir at 2.98 Å, 6 Sc (4 at 3.25 and 2 at 3.33 Å) and 4 Y at 3.41 Å", "Sc2 and Sc4": "3 Ir at 2.65 to 2.82 Å, 5 Sc at 3.01 to 3.33 Å and 4 Y at 3.21 to 3.68 Å [more Ir from 3.62 Å]", "Sc3": "4 Ir (2 at 2.72, 1 at 2.81 and 1 at 2.84 Å), 3 Sc (1 at 3.01 and 2 at 3.20 Å) and 5 Y (2 at 3.20, 1 at 3.52 and 2 at 3.69 Å)", "Ir1": "6 Sc at 2.65 to 2.98 Å and 3 Y (1 at 3.05 and 2 at 3.43 Å)", "Ir2": "5 Sc (3 at 2.69, 1 at 2.82 and 1 at 2.84 Å) and 4 Y (2 at 2.93 and 2 at 3.49 Å)"}, "lowest_mixture_of_other_formulas": [{"formula": "Sc11Ir4", "space_group": "Fm-3m", "share_of_atoms": 0.577, "formation_energy_eV_per_atom": -0.746, "structure_is_from": "the Materials Project"}, {"formula": "YScIr", "space_group": "Pnma", "share_of_atoms": 0.231, "formation_energy_eV_per_atom": -0.846, "structure_is_by_analogy": true}, {"formula": "Y5Ir2", "space_group": "C2/c", "share_of_atoms": 0.192, "formation_energy_eV_per_atom": -0.685, "structure_is_from": "the Materials Project"}], "energy_above_that_mixture_meV_per_atom": 107}, "run_times": {"relaxation_and_ground_state": ["The learned potential PET-MAD, first guess at the structure, which DFT may not use (14 atoms): 13 s on 4 vCPUs (AMD EPYC).", "r²SCAN single point, 2 runs (14 atoms): 27 s (120 k-points, light settings) and 43 s (36 k-points, spin-polarised) on 4 vCPUs (Intel Xeon).", "r²SCAN single point, 10 runs (spin-polarised): from 28 s (28 atoms, 60 k-points, light settings) to 4.4 min (28 atoms, 160 k-points) on 16 vCPUs, summing to 14 min.", "r²SCAN relaxation, 2 runs (spin-polarised, 7 steps): 1.8 min (14 atoms, 135 k-points) and 6.2 min (28 atoms, 80 k-points) on 16 vCPUs (Intel Xeon).", "r²SCAN single point with band energies (28 atoms, 160 k-points, bands at 238 k-points, spin-polarised): 4.5 min on 16 vCPUs (AMD EPYC).", "r²SCAN single point with density of states (28 atoms, 36 k-points, 288-point k-mesh for the density of states, spin-polarised): 93 s on 16 vCPUs (AMD EPYC).", "r²SCAN+SOC single point with density of states (28 atoms, 36 k-points, 288-point k-mesh for the density of states): 6.4 min on 16 vCPUs (AMD EPYC).", "Together these used 9.4 vCPU-hours."]}}